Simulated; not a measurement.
{"formula": "Ce3PuO8", "space_group": "Cmmm", "property": "relaxed structure and formation energy", "method": {"name": "r²SCAN", "program": "dft", "known_error": "On compounds of Pa to Cm in our tests, with or without rVV10, it missed over 50 measured formation enthalpies by 0.07 to 0.08 eV per atom and 147 volumes by 2.2% on average."}, "notes": ["A learned potential took the relaxation's first steps, and DFT finished it. No distortion of lower symmetry was looked for, except any that an order of spins or orbitals brings, so the crystal may be unstable against one.", "The values with spin–orbit coupling rest on a further run, with no atom moved and the spins started along c. All the others leave it out. With Pa to Cm we haven't tested the coupling's effect on the formation energy against measurement, and it can differ much between functionals and between programs.", "The hull is built from a list of measured and predicted phases of these elements, in the same method. Most of those were relaxed by a learned potential and then loosely by DFT, which in a few left the potential's cell as it was.", "In our tests the cohesive energies of Th to Cm missed by up to 1 eV per atom.", "The density takes Pu's mass number as 244.", "A label such as Ce1 counts that element's sites, in the structure's order.", "The formation energy is relative to fcc Ce, distorted δ-Pu (not its usual form, antiferromagnetic in r²SCAN, unlike the real metal) and O₂ molecules.", "A partly filled 5f shell has several states in r²SCAN, and a calculation can end in one that is up to 0.1 eV per atom above the lowest, with another gap and another ranking of the magnetic orders.", "The moments on plutonium are the spins alone, without the orbital moment, which opposes the spin and is usually as large or larger. The real moments on plutonium, and their order, may be quite different, or they may vanish.", "Plutonium has no stable isotope, so this crystal is radioactive.", "With spin–orbit coupling a gap in r²SCAN is usually too narrow, so it needn't be nearer the real one than the gap without.", "r²SCAN can choose the wrong magnetic order, or give one to a crystal that really has none."], "caution": "Some of these results are doubtful; see the notes after them.", "values": {"formation_energy_eV_per_atom": -3.682, "energy_above_hull_meV_per_atom": 4, "cohesive_energy_eV_per_atom": 6.84, "band_gap_eV": 0.96, "gap_is_direct": false, "least_direct_gap_eV": 0.98, "density_g_per_cm3": 8.23, "volume_Å3_per_atom": 13.33, "magnetic_order": "ferromagnetic", "kind_of_order_is_decided_in_this_method": true, "net_moment_μB_per_formula_unit": 4.0, "formation_energy_with_spin_orbit_eV_per_atom": -3.694, "band_gap_with_spin_orbit_eV": 0.7, "dimensions_of_bonding": 3, "is_polar": false, "nearest_neighbours_Å": {"Pu–O": 2.33, "Ce–O": 2.35}, "neighbours": {"Ce1": "8 O (4 at 2.35 and 4 at 2.36 Å) [CeO₈ cube]", "Ce2": "8 O (4 at 2.35 and 4 at 2.36 Å) [CeO₈ cube]", "Pu": "8 O (4 at 2.33 and 4 at 2.35 Å) [PuO₈ cube]", "O1": "4 Ce at 2.35 Å", "O2": "2 Ce at 2.35 Å and 2 Pu at 2.35 Å", "O3": "1 Pu at 2.33 Å and 3 Ce at 2.36 Å"}, "shortest_distances_of_other_pairs_Å": {"Ce–Ce": 3.83, "Ce–Pu": 3.83, "Pu–Pu": 3.83}, "lowest_mixture_of_other_formulas": [{"formula": "CeO2", "space_group": "Fm-3m", "share_of_atoms": 0.5, "formation_energy_eV_per_atom": -3.718, "structure_is_from": "the Materials Project"}, {"formula": "CePuO4", "space_group": "R-3m", "share_of_atoms": 0.5, "formation_energy_eV_per_atom": -3.654, "structure_is_from": "Alexandria"}], "energy_above_that_mixture_meV_per_atom": 4}, "structure": {"cell": {"a": 7.667, "b": 10.878, "c": 3.835}, "sites": [["Ce", "2a", 0, 0, 0], ["Ce", "4f", 0.25, 0.25, 0.5], ["Pu", "2b", 0.5, 0, 0], ["O", "4j", 0, 0.1249, 0.5], ["O", "4j", 0, 0.375, 0.5], ["O", "8p", 0.2473, 0.376, 0]], "relaxed_in": "r²SCAN", "before_relaxation": {"source": "a calculated one, made by putting other elements into a structure from the Materials Project or the Crystallography Open Database and relaxing it with the learned potential PET-OMat", "space_group": "Cmmm", "cell": {"a": 7.7, "b": 10.889, "c": 3.849}, "sites": [["Ce", "2a", 0, 0, 0], ["Ce", "4f", 0.25, 0.25, 0.5], ["Pu", "2b", 0.5, 0, 0], ["O", "4j", 0, 0.1257, 0.5], ["O", "4j", 0, 0.3786, 0.5], ["O", "8p", 0.2459, 0.3762, 0]]}}, "notes_on_the_results": {"notes": ["Through its 8 O, Ce1 shares edges with 10 Ce and 2 Pu. Through its 8 O, Ce2 shares edges with 8 Ce and 4 Pu. Through its 8 O, Pu shares edges with 10 Ce and 2 Pu.", "Another structure of this formula, one built by analogy with a form of Ce₃UO₈, in space group R-3m, lies 1 meV per atom above the crystal, which counts as a tie, and has nearly the same volume.", "The band gap is indirect, from the zone-boundary point k = (0, 1, 0) to the zone-boundary point k = (0, 1, 0.5). Both edges of the gap belong to the majority spin. The least direct gap within one spin lies at Γ. r²SCAN puts the filled 5f levels of plutonium too high and the empty ones too low, so the real gap may be much wider than r²SCAN's, as it was by 1.5 to 2 eV in our tests of three dioxides. Here k is in the reciprocal axes of the conventional cell."]}, "run_times": {"relaxation_and_ground_state": ["r²SCAN single point, 13 runs (spin-polarised): from 28 s (12 atoms, 54 k-points) to 3.4 min (12 atoms, 320 k-points) on 4 vCPUs, summing to 23 min.", "r²SCAN single point (24 atoms, 160 k-points, spin-polarised): 43 s on 16 vCPUs (AMD EPYC).", "r²SCAN relaxation, 2 runs (12 atoms, spin-polarised): 57 s (320 k-points, 6 steps) and 2.1 min (250 k-points, 7 steps) on 16 vCPUs (AMD EPYC).", "r²SCAN relaxation (12 atoms, 240 k-points, spin-polarised, 6 steps): 5.0 min on 4 vCPUs (Intel Xeon 6975P-C).", "r²SCAN relaxation (24 atoms, 160 k-points, spin-polarised, 6 steps): 44 s on one H100 GPU.", "r²SCAN single point with band energies, 2 runs (12 atoms, 320 k-points, spin-polarised): 25 s (bands at 10 k-points) and 46 s (bands at 142 k-points) on 16 vCPUs.", "r²SCAN single point with band energies, 2 runs (12 atoms, spin-polarised): 28 s (80 k-points, bands at 13 k-points) and 4.2 min (320 k-points, bands at 22 k-points) on 4 vCPUs.", "r²SCAN+SOC single point with band energies, 2 runs (12 atoms, 80 k-points): 3.6 min (bands at 13 k-points) and 29 min (with a search for the band edges over many further k-points) on 4 vCPUs.", "Together these used 5.7 vCPU-hours and 44 s of an H100."]}}